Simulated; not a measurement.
{"formula": "LaBi3O4I4", "space_group": "Amm2", "property": "one free layer's structure and bands, and the energy to peel it off the crystal", "method": {"name": "r²SCAN+rVV10, with HSE06 for the gap that is marked so", "program": "dft", "known_error": "In our tests its exfoliation energies lay within the wide scatter of measurements for three crystals and 35% under the one measurement for a fourth, the gaps of 11 monolayers were on average a fifth narrower than tunnelling spectra give on a substrate (which itself narrows them), and the ionisation energies of three dichalcogenides were within 0.15 eV of the usual values on a substrate, so that with the narrow gaps their affinities came out 0.4 to 0.6 eV too large, while wide-gap BN's ionisation energy was 1.5 eV too small. Those tests were all without HSE06."}, "notes": ["X lies along the layer's a, and Y along its b.", "The layer is polar, so its ionisation energies and affinities are for its lower face and then its upper one, by the heights in its structure.", "The layer's other figures leave out spin–orbit coupling.", "The shortest contact between the crystal's layers is I–I.", "The layer was relaxed with about 14 Å of vacuum between its images, keeping its symmetry, and wasn't tested for distortions or unstable vibrations. Its cell is converged to about 0.3% by its stress, with any steps made between relaxations in fixed cells.", "The space group and the ground state are the bulk crystal's, as are the sizes of the errors in the later notes, though their warnings about the method hold for the layer too.", "The remaining notes are on the crystal's structure and ground state.", "Without spin–orbit coupling, a wide gap in r²SCAN+rVV10 of an oxide of Bi is typically within about 10% of the measured edge of absorption.", "With spin–orbit coupling a gap in r²SCAN+rVV10 is usually too narrow, so it needn't be nearer the real one than the gap without."], "caution": "Some of these results are doubtful; see the notes after them.", "values": {"exfoliation_energy_meV_per_Å2": 17.0, "exfoliation_energy_meV_per_atom": 46, "layer_band_gap_eV": 2.1, "layer_gap_is_direct": null, "layer_least_direct_gap_eV": 2.12, "layer_least_direct_gap_at": "Γ", "layer_band_gap_hse06_eV": 2.53, "layer_band_gap_with_spin_orbit_eV": 1.6, "layer_ionisation_energy_eV": [6.66, 6.52], "layer_electron_affinity_eV": [4.56, 4.42], "layer_step_in_vacuum_level_eV": 0.13, "layer_magnetic_order": "none", "layer_thickness_between_outermost_nuclei_Å": 6.18, "layer_strain_when_freed_percent": -0.2, "layer_spacing_in_the_crystal_Å": 9.24, "shortest_contact_between_layers_Å": 4.2}, "structure": {"free_layer": {"layer_group_in_its_standard_setting": "pmm2", "cell": {"a": 4.029, "b": 8.037, "gamma": 90.0}, "columns": ["element", "x", "y", "height_Å"], "atoms": [["La", 0.0, 0.0, 1.253], ["Bi", 0.5, 0.2497, -1.238], ["Bi", 0.5, 0.7503, -1.238], ["Bi", 0.0, 0.5, 1.133], ["O", 0.0, 0.2584, -0.036], ["O", 0.0, 0.7416, -0.036], ["O", 0.5, 0.0, -0.033], ["O", 0.5, 0.5, -0.017], ["I", 0.0, 0.5, -3.089], ["I", 0.0, 0.0, -3.069], ["I", 0.5, 0.2482, 3.089], ["I", 0.5, 0.7518, 3.089]], "relaxed_in": "r²SCAN+rVV10"}, "bulk_crystal": {"cell": {"a": 4.035, "b": 8.05, "c": 18.473}, "sites": [["La", "2a", 0, 0, 0], ["Bi", "2a", 0, 0, 0.4934], ["Bi", "4e", 0.5, 0.2505, 0.3654], ["O", "2b", 0.5, 0, 0.431], ["O", "2b", 0.5, 0, 0.9304], ["O", "4d", 0, 0.2418, 0.4301], ["I", "2a", 0, 0, 0.2657], ["I", "2a", 0, 0, 0.7665], ["I", "4e", 0.5, 0.2491, 0.098]], "relaxed_in": "r²SCAN+rVV10", "starting_structure": "a calculated one, made by putting other elements into a structure from the Materials Project or the Crystallography Open Database and relaxing it with the learned potential PET-OMat"}}, "ground_state": {"method": "r²SCAN+rVV10", "program": "dft", "energy_above_hull_meV_per_atom": 5, "magnetic_order": "none"}, "notes_on_the_results": {"notes": ["The layer's gap comes out indirect, with its valence top at X and its conduction bottom at Γ, but by under 0.1 eV, too little for the method to settle.", "In HSE06, by the DFT code, at the same positions and without spin–orbit coupling or a dipole correction, the layer's gap is 2.53 eV, direct or nearly so. The crystal's gap in HSE06 is 2.47 eV.", "In the DFT code's r²SCAN+rVV10, with no dipole correction, the layer's gap is 1.60 eV with spin–orbit coupling and 2.11 eV without."]}, "run_times": {"this_property": ["r²SCAN+rVV10 single point, 8 runs (12 atoms): from 13 s (15 k-points, cell with vacuum) to 26 s (54 k-points) on 4 vCPUs (Intel Xeon), summing to 2.6 min.", "r²SCAN+rVV10 relaxation in a fixed cell, 4 runs (12 atoms, 18 k-points, cell with vacuum): from 13 s (5 steps) to 18 s (6 steps) on 16 vCPUs (Intel Xeon), summing to 63 s.", "r²SCAN+rVV10 single point with band energies, 4 runs (12 atoms, cell with vacuum): from 15 s (18 k-points, bands at 29 k-points) to 26 s (18 k-points, bands at 45 k-points) on 16 vCPUs (Intel Xeon), summing to 83 s.", "HSE06 single point with band energies (12 atoms, 18 k-points, bands at 2 k-points): 25 s on 32 vCPUs (Intel Xeon).", "HSE06 single point with band energies (12 atoms, 32 k-points, bands at 2 k-points): 27 s on 16 vCPUs (Intel Xeon).", "r²SCAN+rVV10+SOC single point with band energies, 2 runs (12 atoms, 15 k-points, cell with vacuum): 17 s (bands at 12 k-points) and 34 s (with a search for the band edges over many further k-points) on 16 vCPUs.", "Together these used 84 vCPU-minutes."]}}